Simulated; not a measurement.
{"material": "amorphous Zr₅₀Ti₃₀La₂₀ oxide", "nominal_atomic_percent": {"La": 6.9, "O": 65.52, "Ti": 10.34, "Zr": 17.24}, "how_its_cells_were_made": "The learned potential PET-MAD-S 1.6 cooled 6 melts of about 98 atoms (starting temperature 3700 to 4200 K) at 82 to 93 K/ps, with its pressure corrected to DFT's, to 45% of their starting temperature, and then to 300 K in a few ps. VASP, in r²SCAN+rVV10 without spin, then relaxed each glass's atoms and volume at 0 K. Springs kept the hot anions from pairing. So fast a quench leaves more disorder than a real glass has, and the composition may really crystallise or unmix.", "cell": "Number 2 of 6. One cell's values scatter about the glass's.", "atoms_in_the_cell": {"La": 8, "O": 66, "Ti": 10, "Zr": 17}, "structure": {"method": "A learned potential's quench, last relaxed in r²SCAN+rVV10 by our DFT code.", "cubic_cell_side_angstrom": 10.894, "positions_angstrom": {"La": [[10.87, 3.69, 10.34], [0.69, 4.65, 3.16], [7.57, 3.53, 8.25], [3.83, 2.55, 9.8], [8.63, 0.45, 10.34], [6.21, 7.61, 6.22], [7.57, 4.55, 4.48], [1.45, 0.91, 1.45]], "O": [[7.2, 1.12, 8.47], [2.9, 5.12, 6.0], [8.58, 3.07, 10.53], [3.55, 4.61, 8.54], [10.23, 3.3, 4.61], [3.48, 7.05, 8.97], [7.88, 9.16, 0.25], [8.9, 0.97, 5.03], [7.16, 5.5, 0.81], [6.21, 10.31, 2.39], [5.82, 7.83, 9.46], [2.94, 10.51, 0.15], [10.85, 1.16, 10.23], [1.6, 9.73, 5.39], [0.76, 7.7, 7.34], [5.63, 5.32, 7.19], [7.39, 5.92, 8.98], [3.25, 7.53, 6.29], [9.72, 8.08, 2.31], [1.73, 2.4, 8.92], [5.4, 1.42, 3.91], [6.53, 1.41, 0.53], [9.22, 7.83, 7.94], [4.63, 8.95, 4.9], [9.24, 5.25, 2.7], [9.74, 10.73, 7.8], [9.39, 6.8, 10.86], [0.34, 0.32, 3.62], [6.18, 0.11, 6.12], [3.6, 0.41, 5.62], [9.04, 0.15, 1.96], [3.89, 1.94, 1.34], [5.5, 6.09, 4.38], [0.91, 6.08, 1.21], [7.03, 2.8, 5.97], [5.09, 10.84, 9.72], [7.26, 9.51, 4.46], [4.3, 9.56, 7.72], [0.77, 1.86, 6.47], [0.48, 5.05, 6.86], [2.27, 7.93, 0.12], [1.17, 5.74, 9.48], [2.2, 2.29, 3.6], [4.23, 7.41, 2.66], [10.54, 9.11, 9.92], [5.83, 3.85, 10.0], [2.08, 7.81, 3.59], [2.25, 3.99, 0.31], [8.95, 4.64, 6.54], [9.82, 9.01, 5.52], [9.97, 2.75, 8.14], [4.57, 3.41, 5.11], [4.77, 8.92, 0.69], [1.39, 10.41, 8.18], [7.22, 9.39, 7.91], [5.67, 4.1, 2.41], [7.97, 2.83, 2.69], [0.96, 9.36, 1.92], [3.74, 10.48, 2.8], [4.32, 5.87, 0.34], [10.82, 2.73, 1.87], [7.16, 7.38, 2.45], [10.89, 6.75, 4.61], [8.06, 6.72, 5.44], [4.77, 2.41, 7.48], [3.12, 4.91, 3.22]], "Ti": [[0.54, 1.19, 8.38], [8.58, 6.45, 1.63], [4.26, 4.19, 6.84], [3.32, 9.48, 6.14], [2.36, 5.79, 10.87], [10.82, 9.21, 8.13], [10.47, 3.52, 6.49], [5.53, 1.9, 5.79], [5.49, 10.44, 4.09], [6.0, 10.73, 8.08]], "Zr": [[1.69, 0.91, 5.0], [4.94, 0.15, 0.97], [4.03, 3.04, 3.13], [3.89, 8.94, 9.78], [0.19, 7.96, 0.59], [9.87, 6.66, 6.33], [3.51, 6.55, 4.44], [5.54, 6.11, 2.03], [7.94, 7.77, 9.51], [3.02, 8.81, 1.93], [7.04, 3.3, 0.9], [0.32, 8.72, 3.98], [7.98, 9.35, 2.33], [5.3, 5.83, 9.37], [8.45, 10.38, 6.1], [9.53, 1.72, 3.24], [2.13, 6.23, 7.63]]}}, "density": {"method": "The volume that VASP's r²SCAN+rVV10 gave after the learned potential's quench.", "known_error": "It was 4% from the measured density (root mean square) in 45 oxide glasses and dense films.", "g_per_cm3": 5.39}, "thermal_conductivity": {"method": "Calculated by the harmonic theory of Allen and Feldman, in r²SCAN+rVV10 without spin, by our plane-wave PAW DFT code. That relaxed the cell's atoms again at its volume, to 0.003 eV/Å, and found its force constants by perturbation theory, at 500 eV and Γ. They were interpolated to 4×4×4 wavevectors, with the long-ranged forces of the Born charges. A mode's diffusivity sums its couplings to the others by the heat flux, and we gave that sum's delta function a Gaussian's standard deviation of 1.1 meV, which is four spacings of the lower half of the modes. The modes have Bose–Einstein statistics, and the structure is frozen at every temperature. Anharmonicity, the long free paths of sound waves, any electrons' heat and a film's interfaces are left out.", "known_error": "It usually reads low, and it failed its check on films. For about 55 bulk oxide glasses at room temperature, it gave a median 0.8 of the measured value, and 0.65 to 1.1 for eight in ten. About a quarter of those were measured as diffusivities, which we multiplied by our own heat capacities. For 19 oxide and nitride films the median was 0.8 too, but that range was 0.5 to 1.6, and it predicted the changes between one laboratory's films no better than assuming none. In–Zn and In–Ga–Zn oxides read 0.45 to 0.75, and no oxide of Hf or Zr could be checked. Other temperatures are nearly unchecked, and the cold values can be much lower still, as Si₃N₄'s was at 100 K.", "at_300_k_w_per_m_k": 0.964, "along_x_y_and_z_at_300_k_w_per_m_k": [0.927, 1.0, 0.964], "by_temperature_w_per_m_k": {"100 K": 0.475, "150 K": 0.665, "200 K": 0.801, "250 K": 0.897, "300 K": 0.964, "400 K": 1.05, "500 K": 1.09, "600 K": 1.12}}, "dielectric_response": {"method": "Perturbation theory in r²SCAN+rVV10 by our DFT code, on a shifted 2×2×2 mesh, with the ions' part from the harmonic modes at Γ. One soft mode can dominate that part in a cell.", "known_error": "These weren't themselves checked against measurements. In 356 oxide cells both constants were a median 2% above those of a method in VASP, whose static constant erred by about 25% against measured oxides. That one was 1.6 to 1.8 times too high for five of nine films with much La or Zr, and only 0.4 to 0.6 of the four highest measured constants, those of Nb₂O₅, SrTa₂O₆, LaLuO₃ and a bismuth borate.", "electronic_dielectric_constant": 4.8, "static_dielectric_constant": 25.6, "mean_born_charges_e": {"La": 4.39, "O": -2.59, "Ti": 4.67, "Zr": 5.26}}, "run_times": ["r²SCAN+rVV10 relaxation, perturbation theory with a field and Allen–Feldman sums in our DFT code (101 atoms): 652 s on 16 vCPUs (AMD EPYC)."]}